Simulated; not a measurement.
{"formula": "CuInS2", "space_group": "I-42d", "property": "point defect", "of": {"defect": "Mn on Cu's site"}, "method": {"name": "DD-RSH-CAM supercell at one k-point, with the atoms held where r²SCAN left them after a search in PBEsol, and corrected for its size", "program": "VASP 6.6.1, with our DFT code for the band gap and the permittivities, and pydefect 0.10.1 for the correction", "known_error": "Only four levels of V to Ni in semiconductors were checked, which were 0.5 eV from measured ones on average and up to 1.2."}, "notes": ["Those differ slightly, which adds to the error of any difference between the runs, and can by itself fail a check.", "Charges from +4 to −2 were calculated, in a supercell of 48 atoms whose images lie 10.4 Å apart. There, at one mean-value k-point, away from Γ, VASP relaxed 32 defect structures with PBEsol, and then, with r²SCAN, the best at each charge that the defect held. A relaxation stops, often at its first step in the second functional, once it is predicted to gain under 4 meV more in the first or 8 meV in the second, and that gain is counted. One that runs out of steps may have up to 50 meV left. The size correction (after Kumagai and Oba) uses a static permittivity of 11.0 to 11.5 by axis, from our DFT code's perturbation theory with r²SCAN. That functional gives this crystal a direct gap of only 0.36 eV, so the permittivity is a rough one, from a coarse k-mesh that avoids the points of high symmetry.", "Where Mn has a partly filled d or f shell, its levels are less sure, since its structures and spins are r²SCAN's, and a hybrid too can misplace such a shell.", "Only the nearest neighbours are listed, so longer bonds may be left out.", "The remaining notes are on the crystal's structure and ground state.", "r²SCAN puts Cu's and Ag's filled d levels too high, so such a compound's gap is typically 0.6 to 1.1 eV too narrow, and can close."], "caution": "Some of these results are doubtful; see the notes after them.", "values": {"host_band_gap_eV": 1.63, "stable_charges": [1, 0], "further_charges_may_be_stable": true, "transition_levels": [{"charges": "+1/0", "above_valence_band_eV": null, "below_conduction_band_eV": null}]}, "structure": {"cell": {"a": 5.522, "c": 11.131}, "sites": [["Cu", "4a", 0, 0, 0], ["In", "4b", 0, 0, 0.5], ["S", "8d", 0.2217, 0.25, 0.125]], "relaxed_in": "r²SCAN", "starting_structure": "a measured one from the Crystallography Open Database"}, "ground_state": {"method": "r²SCAN", "program": "our DFT code", "energy_above_hull_meV_per_atom": 0, "magnetic_order": "none"}, "notes_on_the_results": {"notes": ["VASP then ran DD-RSH-CAM on two of the defect's structures and on the perfect cell, with the atoms held. Those are the states that were stable in r²SCAN or might become so, and the hybrid hasn't tested any other charge. The valence-band top is the perfect cell's highest level, moved by r²SCAN's step from its k-point to the true top, and the gap of 1.6 eV is DD-RSH-CAM's by our DFT code. DD-RSH-CAM's share of exact exchange falls from 100% at short range to 11% at long range, which is the inverse of the crystal's electronic permittivity, and is half way between at 0.4 Å. In our tests DD-RSH-CAM gives Cu₂O its measured gap, but makes those of CuCl, CuBr and CuI 0.5 to 0.8 eV too wide.", "As the Fermi level rises through the gap, the defect's charge goes from +1 to 0. (+1/0) isn't settled: at a charge of 0, a further electron may well be held like the one before it, but this method can't show by how much. It isn't known whether the defect can turn negative.", "Counting from the valence-band top, the study from r²SCAN's energies, in HSE06's gap of 1.2 eV, has (+1/0) not settled.", "At a charge of +1, with five unpaired electrons and 98% of the atoms' spin on one Mn, it has 4 S at 2.41 Å, where Cu had 4 S at 2.31 Å.", "In DD-RSH-CAM some of the charge is in a band at a charge of 0, so that state is left out.", "These further numbers aren't settled. A state at a charge of 0 isn't counted, since some of the charge is in a band. If it is counted, then by DD-RSH-CAM's own states, at +1 and 0, (+1/0) lies 0.85 eV inside the conduction band. The energy of so spread an electron depends on the cell. At its one k-point, the perfect crystal's lowest empty level lies 1.15 eV above the conduction-band bottom, and the electron gains up to 0.20 eV by exchange with itself."]}, "run_times": {"this_property": ["Our DFT code, r²SCAN DFPT permittivity and Born charges with their ground state (8 atoms, 245 k-points, further k-points of its own for the field's response): 40 s on 16 vCPUs (AMD EPYC).", "Our DFT code, RPA@r²SCAN dielectric matrix at one q-point with its ground state (8 atoms, 4 k-points, 708 empty bands, 150 eV screening cutoff): 10 s on 16 vCPUs (AMD EPYC).", "Our DFT code, DD-RSH-CAM single point (8 atoms, 5×5×5 k-mesh): 59 s on 16 vCPUs (AMD EPYC).", "Our DFT code, r²SCAN single point (8 atoms, 75 k-points): 6 s on 4 vCPUs (AMD EPYC).", "Our DFT code, HSE06 single point (8 atoms, 5×5×5 k-mesh): 32 s on 16 vCPUs (AMD EPYC).", "Our DFT code, r²SCAN single point with band energies (8 atoms, 147 k-points, bands at 4 k-points): 9 s on 4 vCPUs (AMD EPYC).", "Our DFT code, r²SCAN DFPT permittivity and Born charges with their ground state (8 atoms, 75 k-points): 8.7 min on 4 vCPUs (AMD EPYC).", "Our DFT code, r²SCAN DFPT Γ-point phonons with their ground state (8 atoms, 75 k-points): 4.8 min on 16 vCPUs (AMD EPYC).", "pydefect, finite-size charge corrections, 32 runs: 2 to 3 s each on 4 vCPUs, summing to 68 s.", "Its runs, timed or not, include those on the perfect crystal, and the semilocal search for the defect's structures."]}}